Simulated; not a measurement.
{"material": "amorphous SiO₂/largely crystalline HfO₂ with an oxide layer of 75% Rb and 25% Ga", "family": "dipole layers between amorphous silica and largely crystalline hafnia", "design": {"dopant": "Ga", "codopant": "Rb", "share": 75}, "added_cations_1e14_per_cm2": {"Ga": 1.81, "Rb": 5.44}, "method": "Learned potentials made this structure. NEP89 quenched the two films, and PET-MAD relaxed them, and then, with every mass set to 25 u, melted the middle of the stack at 5000 K, held it at 3200 K for 4.5 ps, cooled it to 1400 K in 9 ps and then to 100 K, and relaxed it. r²SCAN at 500 eV (PAW, Γ point, dipole correction) then relaxed it for up to 12 steps, towards 0.12 eV/Å. Atoms tagged 0 stayed where the potentials put them, and those tagged 2 moved as one body. The undoped stacks' and crystalline oxides' values were calculated beforehand in the DFT code, with the same PAW files. A threshold shift is the vacuum step of a blank, which is the same stack with a layer of HfO₂, less this stack's.", "check_against_measurements": "This method missed its check: for six elements, differences between mean shifts were 0.32 V off, where 0.25 was allowed and predicting no change gives 0.44. That supports a large change's direction, and not its size. The other quantities are unchecked. No measured shift was compared for Ga. No measured shift was compared for Rb.", "limits": "There is no silicon channel, gate metal or fixed charge, and the layer was put at the interface by hand. The potentials have no explicit long-range electrostatics. PET-MAD's energies favour large dipoles more than r²SCAN's do, so it probably exaggerates differences between layers. The slab's free faces can set its gap. The melt's height is fixed by an assumed volume for each oxide, which the added thickness mostly repeats.", "note": "This is one small glass. Its step scatters from glass to glass by 0.6 to 1.2 V, depending on the layer, so only the mean of many is a prediction. A state's shares are as the DFT code divides it among the atoms, and another division would give other shares.", "zero_of_the_shifts": "The blank only adds HfO₂ to HfO₂, which should shift nothing, yet its vacuum step lies 0.26 ± 0.05 V from that of the stack with no layer, for an unknown cause. So the zero of these shifts is unsure by about that much, and those from the blank were mostly more negative than the measured ones.", "threshold_shift_of_all_cells_V": {"mean": -1.394, "standard_error": 0.114, "cells": 125, "mean_from_the_stack_with_no_layer": -1.127}, "r2SCAN": {"vacuum_step_hafnia_less_silica_eV": 1.141, "slab_gap_eV": 2.718, "highest_filled_state_shares": {"O": 0.95, "Si": 0.0, "Hf": 0.04, "Rb": 0.01, "Ga": 0.0}, "lowest_empty_state_shares": {"O": 0.66, "Si": 0.21, "Hf": 0.01, "Rb": 0.11, "Ga": 0.01}, "threshold_shift_V": -2.243, "largest_force_left_eV_per_angstrom": 0.059, "dopants": {"Ga": {"effective_coordination_number": 4.11, "oxygen_bond_angstrom": 1.872, "share_of_its_oxygens_on_Si": 0.25, "share_of_its_oxygens_on_Hf": 0.62}, "Rb": {"effective_coordination_number": 5.22, "oxygen_bond_angstrom": 2.869, "share_of_its_oxygens_on_Si": 0.39, "share_of_its_oxygens_on_Hf": 0.61}}, "Si_O_Si_bridges": 46, "oxygens_on_one_Si": 4, "O_O_bonds": 0}, "structure_from_the_learned_potentials": {"cell_angstrom": [10.5, 10.5, 29.0], "elements": "O Si O Si O O Si Si O Si O Si O O O O Si O O O O Si Si O O O Si O O O O O Si O O O O Si O O O O Si O O Si Si Si O O O Si O O Si O O O O O O Si Si O O O O O Si Si Si Si O O O O O Hf O Hf O Hf O O O O Hf O O O Hf O O O Hf Hf O O O O O Hf O O O Hf O O O O O Hf Hf Hf Hf Hf Hf O O Hf O O O O Hf Hf O Hf O O Hf O Hf O O O O Hf Hf Hf O O O O O O Rb O Rb Rb Rb Rb Rb Ga O Ga O O", "tags": "11000111100000111010100001100110101010001001010000001100100111111111110012121112111122121221121111122122122212211212212221221212222211112212121111111111111111", "positions_angstrom": [[3.888, 8.033, 13.068], [6.991, 2.402, 11.175], [5.775, 4.204, 5.43], [0.482, 7.724, 6.074], [7.397, 4.171, 7.44], [4.196, 4.373, 12.535], [5.732, 10.243, 10.961], [2.573, 8.843, 12.513], [6.663, 3.717, 12.113], [7.151, 4.893, 5.994], [1.87, 5.605, 8.309], [2.647, 4.184, 8.32], [4.549, 8.046, 6.332], [10.038, 4.964, 7.305], [6.988, 2.665, 9.572], [10.413, 3.394, 11.027], [5.876, 6.861, 9.761], [0.224, 9.252, 5.529], [7.326, 7.693, 9.747], [6.677, 8.81, 7.444], [5.925, 1.233, 11.587], [1.114, 0.074, 5.982], [10.056, 5.0, 5.674], [2.691, 8.866, 8.235], [0.391, 0.531, 7.35], [1.705, 4.975, 12.037], [2.662, 4.112, 13.114], [0.072, 7.45, 7.649], [1.223, 1.496, 5.201], [0.087, 5.645, 9.928], [0.503, 0.922, 11.749], [8.544, 4.627, 5.17], [3.42, 8.848, 9.743], [0.797, 4.043, 5.194], [2.291, 2.501, 12.944], [3.434, 2.932, 5.485], [6.924, 10.166, 9.83], [5.918, 7.465, 6.963], [4.088, 4.281, 7.584], [10.306, 6.548, 5.192], [1.304, 8.388, 13.356], [8.363, 1.619, 7.535], [0.286, 5.98, 8.33], [2.324, 3.78, 9.87], [2.669, 10.062, 6.035], [5.505, 7.906, 13.216], [9.507, 0.617, 8.158], [7.537, 9.067, 8.79], [5.611, 6.534, 8.255], [2.092, 7.518, 6.022], [8.942, 9.605, 8.262], [4.738, 3.371, 6.388], [8.451, 1.853, 11.695], [9.83, 1.225, 9.581], [7.131, 2.637, 7.925], [1.788, 3.089, 7.447], [3.682, 3.309, 18.064], [5.706, 2.26, 7.158], [6.842, 6.506, 6.026], [5.974, 6.369, 12.788], [4.304, 10.178, 10.162], [9.939, 1.874, 11.022], [5.592, 4.971, 12.027], [5.774, 5.436, 10.486], [2.357, 4.583, 14.564], [2.304, 8.621, 10.898], [4.56, 7.733, 10.119], [2.808, 10.454, 12.712], [1.601, 1.034, 12.958], [1.05, 4.481, 10.656], [1.808, 2.898, 5.81], [3.081, 8.616, 6.67], [0.271, 3.414, 18.144], [1.938, 9.2, 23.826], [5.48, 2.977, 19.759], [5.438, 9.198, 23.822], [8.912, 8.252, 19.903], [0.199, 7.137, 19.72], [10.404, 5.984, 17.942], [3.689, 2.8, 23.388], [1.881, 0.387, 20.162], [3.788, 1.72, 19.657], [7.954, 8.213, 17.357], [9.907, 8.288, 15.217], [3.691, 4.27, 21.998], [7.19, 4.269, 22.007], [8.941, 4.405, 18.548], [1.947, 6.757, 23.771], [0.143, 8.489, 18.022], [0.188, 4.273, 22.01], [7.188, 2.796, 23.393], [2.048, 9.583, 16.228], [3.612, 5.756, 18.334], [8.938, 6.756, 23.778], [3.81, 7.288, 19.636], [0.255, 1.807, 19.707], [5.621, 8.217, 19.583], [7.246, 3.364, 18.016], [2.017, 2.92, 19.99], [1.942, 3.949, 23.818], [7.192, 1.544, 21.807], [7.195, 7.144, 19.788], [3.697, 6.798, 21.812], [0.181, 1.547, 21.812], [7.219, 5.882, 18.218], [5.441, 5.387, 22.295], [0.186, 9.518, 22.013], [7.191, 6.796, 21.816], [5.49, 5.679, 20.14], [3.687, 9.518, 22.006], [8.936, 3.947, 23.826], [9.014, 9.816, 18.5], [2.036, 4.373, 18.654], [3.69, 8.049, 23.399], [2.016, 9.656, 18.288], [0.188, 8.052, 23.406], [8.938, 5.388, 22.302], [0.138, 0.539, 18.141], [5.44, 1.504, 23.758], [7.189, 8.048, 23.402], [3.687, 1.543, 21.807], [8.955, 2.906, 19.887], [7.191, 9.516, 22.008], [5.44, 6.754, 23.772], [6.91, 6.696, 16.272], [0.187, 2.8, 23.396], [1.908, 8.187, 19.908], [5.439, 0.132, 22.289], [0.19, 6.799, 21.821], [8.936, 9.199, 23.83], [1.937, 0.135, 22.295], [5.436, 3.946, 23.819], [5.401, 4.522, 18.402], [5.467, 0.524, 20.16], [3.358, 0.662, 18.075], [8.989, 5.628, 20.163], [1.937, 1.508, 23.763], [8.937, 0.136, 22.296], [7.146, 1.764, 19.618], [1.942, 5.389, 22.296], [7.544, 0.582, 18.03], [8.935, 1.505, 23.769], [8.979, 0.405, 20.199], [1.695, 5.619, 20.153], [3.528, 8.388, 18.03], [6.072, 7.997, 14.716], [9.103, 9.185, 12.458], [5.607, 5.238, 16.354], [5.423, 9.866, 17.014], [10.361, 5.884, 13.808], [3.199, 6.863, 15.79], [6.841, 2.964, 15.314], [2.076, 2.067, 16.097], [9.653, 7.351, 16.778], [0.716, 0.606, 14.229], [0.843, 9.365, 14.969], [8.574, 5.882, 15.818], [6.036, 9.109, 12.15]]}, "structure_after_r2SCAN": {"cell_angstrom": [10.5, 10.5, 29.0], "elements": "O Si O Si O O Si Si O Si O Si O O O O Si O O O O Si Si O O O Si O O O O O Si O O O O Si O O O O Si O O Si Si Si O O O Si O O Si O O O O O O Si Si O O O O O Si Si Si Si O O O O O Hf O Hf O Hf O O O O Hf O O O Hf O O O Hf Hf O O O O O Hf O O O Hf O O O O O Hf Hf Hf Hf Hf Hf O O Hf O O O O Hf Hf O Hf O O Hf O Hf O O O O Hf Hf Hf O O O O O O Rb O Rb Rb Rb Rb Rb Ga O Ga O O", "tags": "11000111100000111010100001100110101010001001010000001100100111111111110012121112111122121221121111122122122212211212212221221212222211112212121111111111111111", "positions_angstrom": [[3.89, 8.252, 13.045], [6.985, 2.512, 11.177], [5.775, 4.204, 5.43], [0.482, 7.724, 6.074], [7.397, 4.171, 7.44], [4.141, 4.587, 12.583], [5.744, 10.342, 10.879], [2.57, 9.105, 12.573], [6.602, 3.817, 12.111], [7.151, 4.893, 5.994], [1.87, 5.605, 8.309], [2.647, 4.184, 8.32], [4.549, 8.046, 6.332], [10.038, 4.964, 7.305], [6.988, 2.736, 9.562], [10.358, 3.487, 10.925], [5.832, 6.929, 9.759], [0.224, 9.252, 5.529], [7.288, 7.727, 9.745], [6.677, 8.81, 7.444], [5.934, 1.318, 11.538], [1.114, 0.074, 5.982], [10.056, 5.0, 5.674], [2.691, 8.866, 8.235], [0.391, 0.531, 7.35], [1.621, 5.141, 12.017], [2.594, 4.392, 13.154], [0.072, 7.45, 7.649], [1.223, 1.496, 5.201], [0.071, 5.724, 9.91], [0.607, 1.13, 11.685], [8.544, 4.627, 5.17], [3.391, 8.939, 9.765], [0.797, 4.043, 5.194], [2.267, 2.776, 13.022], [3.434, 2.932, 5.485], [6.9, 10.238, 9.726], [5.918, 7.465, 6.963], [4.088, 4.281, 7.584], [10.306, 6.548, 5.192], [1.383, 8.693, 13.542], [8.363, 1.619, 7.535], [0.286, 5.98, 8.33], [2.309, 3.832, 9.881], [2.669, 10.062, 6.035], [5.498, 8.09, 13.17], [9.507, 0.617, 8.158], [7.537, 9.067, 8.79], [5.611, 6.534, 8.255], [2.092, 7.518, 6.022], [8.942, 9.605, 8.262], [4.738, 3.371, 6.388], [8.45, 1.97, 11.69], [9.806, 1.238, 9.578], [7.131, 2.637, 7.925], [1.788, 3.089, 7.447], [3.313, 4.132, 18.233], [5.706, 2.26, 7.158], [6.842, 6.506, 6.026], [5.947, 6.522, 12.825], [4.308, 10.268, 10.095], [9.936, 1.947, 10.99], [5.559, 5.112, 12.071], [5.727, 5.534, 10.523], [2.275, 4.981, 14.557], [2.301, 8.82, 10.959], [4.505, 7.791, 10.086], [2.81, 10.721, 12.767], [1.593, 1.306, 12.971], [1.022, 4.561, 10.651], [1.808, 2.898, 5.81], [3.081, 8.616, 6.67], [-0.072, 4.229, 18.319], [1.592, 10.08, 24.014], [5.118, 3.826, 19.941], [5.092, 10.078, 24.01], [8.513, 9.092, 19.954], [-0.132, 8.007, 19.931], [10.18, 6.797, 18.18], [3.343, 3.681, 23.576], [1.54, 1.256, 20.319], [3.428, 2.553, 19.829], [7.783, 9.056, 17.165], [9.927, 8.697, 15.305], [3.345, 5.15, 22.185], [6.844, 5.149, 22.194], [8.62, 5.258, 18.742], [1.601, 7.638, 23.959], [-0.171, 9.329, 18.179], [-0.158, 5.153, 22.198], [6.842, 3.676, 23.581], [1.801, 10.369, 16.376], [3.278, 6.567, 18.513], [8.592, 7.636, 23.966], [3.439, 8.099, 19.828], [-0.09, 2.648, 19.886], [5.251, 9.06, 19.736], [6.908, 4.222, 18.253], [1.661, 3.783, 20.194], [1.596, 4.829, 24.006], [6.846, 2.424, 21.995], [6.806, 7.981, 20.016], [3.351, 7.679, 22.0], [-0.165, 2.427, 22.0], [6.926, 6.782, 18.399], [5.095, 6.268, 22.482], [-0.16, 10.399, 22.2], [6.845, 7.677, 22.004], [5.148, 6.533, 20.317], [3.341, 10.399, 22.194], [8.59, 4.828, 24.014], [8.683, 10.679, 18.624], [1.673, 5.212, 18.859], [3.344, 8.93, 23.587], [1.696, 10.468, 18.456], [-0.158, 8.932, 23.594], [8.592, 6.269, 22.49], [-0.205, 1.383, 18.282], [5.094, 2.385, 23.946], [6.842, 8.929, 23.59], [3.341, 2.424, 21.994], [8.621, 3.76, 20.071], [6.844, 10.396, 22.196], [5.094, 7.635, 23.96], [6.776, 7.323, 16.415], [-0.159, 3.681, 23.584], [1.56, 9.075, 20.111], [5.093, 1.012, 22.477], [-0.156, 7.68, 22.008], [8.59, 10.08, 24.018], [1.591, 1.016, 22.483], [5.09, 4.827, 24.007], [5.033, 5.347, 18.597], [5.132, 1.385, 20.324], [3.043, 1.47, 18.235], [8.663, 6.496, 20.347], [1.591, 2.389, 23.951], [8.591, 1.016, 22.484], [6.798, 2.611, 19.799], [1.595, 6.269, 22.484], [7.199, 1.431, 18.147], [8.588, 2.386, 23.957], [8.636, 1.247, 20.343], [1.394, 6.513, 20.339], [3.147, 9.145, 18.191], [6.092, 8.378, 14.627], [8.143, 10.384, 14.12], [5.343, 5.976, 16.544], [5.064, 10.568, 17.234], [10.242, 6.354, 13.888], [2.99, 7.363, 15.896], [6.541, 3.621, 15.723], [1.587, 2.742, 16.237], [9.484, 8.098, 16.963], [0.596, 0.969, 14.182], [0.841, 9.795, 15.029], [8.402, 6.383, 16.113], [6.045, 9.218, 12.05]]}, "run_times": ["melt and quench of 2 cells with the learned potential PET-MAD, 64 runs (158 atoms): 2,617 to 5,335 s each on 4 vCPUs (AMD EPYC, Intel Xeon).", "r²SCAN relaxation, 125 runs (158 atoms): 124 to 1,173 s each on 16 vCPUs (AMD EPYC, Intel Xeon).", "HSE06 single point, 4 runs (158 atoms): 615 to 832 s each on 16 vCPUs (Intel Xeon)."]}